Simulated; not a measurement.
{"formula": "Tl2FeP2O6", "space_group": "C2/m", "property": "effective masses", "method": {"name": "r²SCAN+U without spin–orbit coupling or phonons, as the bare bands' conductivity masses, averaged over each edge's carriers at 300 K", "program": "The DFT code and BoltzTraP2 26.3.1"}, "notes": ["A carrier's mass is the harmonic mean over directions.", "The distance to the next band is the least at one k-point, among the states within 0.1 eV of the edge.", "Spin–orbit coupling on its heavy atoms can change the masses markedly.", "The moments are held in their order, which a real crystal may have lost at 300 K. Another order, even of nearly the same energy, can halve or double a heavy mass.", "Values are capped at 50 mₑ. A heavier mass is only rough, and the interpolation's noise can make it far too light.", "These masses can depend strongly on the U, and with the same U two codes differed by a quarter in one of our tests. Real carriers in such a crystal may hop as small polarons, which are left out.", "The remaining notes are on the crystal's structure and ground state.", "In our tests on oxides, the gap in r²SCAN with a U missed measured ones by 0.5 eV on average, and was about as often too wide as too narrow.", "With spin–orbit coupling a gap in r²SCAN+U is usually too narrow, so it needn't be nearer the real one than the gap without.", "r²SCAN+U can choose the wrong magnetic order, or give one to a crystal that really has none."], "caution": "Some of these results are doubtful; see the notes after them.", "values": {"electron_mass_mₑ": 3.3, "electron_masses_by_direction_mₑ": {"at 3° from a": 2.1, "along b": 3.8, "at 3° from the normal to the ab plane": 5.8}, "electron_density_of_states_mass_mₑ": 3.9, "effective_density_of_conduction_states_at_300_K_per_cm3": 1.9e+20, "distance_to_the_next_conduction_band_of_its_spin_eV": 0.08, "hole_mass_mₑ": 11, "hole_masses_by_direction_mₑ": {"along b": 4.0, "along a": "over 50", "normal to the ab plane": "over 50"}, "hole_density_of_states_mass_mₑ": 14, "effective_density_of_valence_states_at_300_K_per_cm3": 1.4e+21, "distance_to_the_next_valence_band_of_its_spin_eV": 0.59}, "structure": {"cell": {"a": 9.759, "b": 5.788, "c": 6.461, "beta": 122.18}, "sites": [["Tl", "4i", 0.2243, 0, 0.6721], ["Fe", "2a", 0, 0, 0], ["P", "4i", 0.4292, 0, 0.2975], ["O", "4i", 0.2507, 0, 0.2235], ["O", "8j", 0.0246, 0.2791, 0.7819]], "relaxed_in": "r²SCAN+U (U = 2.5 eV on Fe)", "starting_structure": "a calculated one from the Alexandria database"}, "ground_state": {"method": "r²SCAN+U", "program": "dft", "energy_above_hull_meV_per_atom": 50, "magnetic_order": "antiferromagnetic"}, "notes_on_the_results": {"notes": ["Holes: 4.05 mₑ along b, 69 along a and 1100 normal to the ab plane, with a harmonic mean of 11.4. Their density-of-states mass, with all bands and valleys, is 14.3 mₑ. At the edge's own wavevector, the next band of its spin lies 0.90 eV lower. Among the states within 0.1 eV of the edge, that vertical distance falls to about 0.59 eV.", "The magnetic cell is twice as large as the crystal's primitive cell. That folds the bands, so the next band can be the same one, brought from another wavevector."], "on_the_method": {"known_error": "We have no test on magnets or on bands as narrow as its electrons' and holes', whose masses depend strongly on the functional and the U, and whose real carriers often hop as small polarons."}}, "run_times": {"this_property": ["r²SCAN+U single point with band energies, 5 runs (22 atoms, 144 k-points, spin-polarised): from 32 s (bands at 74 k-points) to 69 s (bands at 320 k-points) on 16 vCPUs (AMD EPYC), summing to 3.9 min.", "BoltzTraP2, band interpolation and Boltzmann transport (22 atoms, 10 bands, 388 irreducible k-points): 8 s on 4 vCPUs (Intel Xeon).", "Together these used 63 vCPU-minutes."]}}